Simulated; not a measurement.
{"material": "amorphous SiO₂/largely crystalline HfO₂ with an oxide layer of 50% Dy and 50% Ti", "family": "dipole layers between amorphous silica and largely crystalline hafnia", "design": {"dopant": "Dy", "codopant": "Ti", "share": 50}, "added_cations_1e14_per_cm2": {"Dy": 3.63, "Ti": 3.63}, "method": "Learned potentials made this structure. NEP89 quenched the two films, and PET-MAD relaxed them, and then, with every mass set to 25 u, melted the middle of the stack at 5000 K, held it at 3200 K for 4.5 ps, cooled it to 1400 K in 9 ps and then to 100 K, and relaxed it. r²SCAN in our DFT code at 500 eV (PAW, Γ point, dipole correction) then relaxed it for up to 12 steps, towards 0.12 eV/Å. Atoms tagged 0 stayed where the potentials put them, and those tagged 2 moved as one body. The undoped stacks' and crystalline oxides' values were calculated beforehand in our DFT code, with the same PAW files. A threshold shift is the vacuum step of a blank, which is the same stack with a layer of HfO₂, less this stack's. The learned potential is poor for open 4f shells, so it melted Y in place of Dy, and only the DFT relaxation tells the two apart. There Dy is trivalent, with its 4f electrons held in the core, so their levels are left out of the gap.", "check_against_measurements": "This method missed its check: for six elements, differences between mean shifts were 0.32 V off, where 0.25 was allowed and predicting no change gives 0.44. That supports a large change's direction, and not its size. The other quantities are unchecked. Measured with Dy alone, in other stacks: about −0.25 V from a 1 nm cap, of which an unknown share reached the interface (Van Elshocht et al., Journal of Vacuum Science and Technology B 27, 209, 2009). Measured with Ti alone, in other stacks: about +0.25 V for 1 nm of its oxide (Maeng et al., Applied Physics Letters 96, 082905, 2010).", "limits": "There is no silicon channel, gate metal or fixed charge, and the layer was put at the interface by hand. The potentials have no explicit long-range electrostatics. PET-MAD's energies favour large dipoles more than r²SCAN's do, so it probably exaggerates differences between layers. The slab's free faces can set its gap. The melt's height is fixed by an assumed volume for each oxide, which the added thickness mostly repeats.", "note": "This is one small glass. Its step scatters from glass to glass by 0.6 to 1.2 V, depending on the layer, so only the mean of many is a prediction. A state's shares are as our DFT code divides it among the atoms, and another division would give other shares.", "caution": "Some of these results are doubtful; see the notes after them.", "zero_of_the_shifts": "The blank only adds HfO₂ to HfO₂, which should shift nothing, yet its vacuum step lies 0.26 ± 0.05 V from that of the stack with no layer, for an unknown cause. So the zero of these shifts is unsure by about that much, and those from the blank were mostly more negative than the measured ones. This layer's mean shift is negative from the blank and positive from the stack with no layer, so the calculation doesn't show which way it moves a threshold.", "threshold_shift_of_all_cells_V": {"mean": -0.219, "standard_error": 0.068, "cells": 127, "mean_from_the_stack_with_no_layer": 0.053}, "r2SCAN": {"vacuum_step_hafnia_less_silica_eV": -0.39, "slab_gap_eV": 2.998, "highest_filled_state_shares": {"O": 0.95, "Si": 0.0, "Hf": 0.05, "Ti": 0.0, "Dy": 0.0}, "lowest_empty_state_shares": {"O": 0.19, "Si": 0.0, "Hf": 0.03, "Ti": 0.78, "Dy": 0.0}, "threshold_shift_V": -1.515, "largest_force_left_eV_per_angstrom": 0.111, "dopants": {"Dy": {"effective_coordination_number": 5.46, "oxygen_bond_angstrom": 2.287, "share_of_its_oxygens_on_Si": 0.47, "share_of_its_oxygens_on_Hf": 0.53}, "Ti": {"effective_coordination_number": 4.38, "oxygen_bond_angstrom": 1.9, "share_of_its_oxygens_on_Si": 0.33, "share_of_its_oxygens_on_Hf": 0.61}}, "Si_O_Si_bridges": 41, "oxygens_on_one_Si": 14, "O_O_bonds": 0}, "structure_from_the_learned_potentials": {"cell_angstrom": [10.5, 10.5, 29.0], "elements": "O O O O O Si O Si O O O O Si O Si O Si O Si O O O O Si O Si Si Si O Si O O O Si O Si Si O Si Si O O Si O O Si O Si O O O O O O O Si Si O O O O Si O O O O O O Si O O Si O Hf O O O O Hf Hf O O Hf O O Hf O O Hf O Hf O O O O O Hf O Hf O O O O O O O Hf O O O Hf Hf Hf O O Hf O Hf Hf O O O Hf Hf Hf O O O O O O Hf Hf Hf O O Hf O O O O O O Hf O Ti Dy O Dy O Dy O O O Ti O O O O Ti Dy O O O O Ti", "tags": "0001011101010110011000000001011011100000001011011100110001011111101111011222212112112211212122221211222212212112211212122211112221121112111112121111111111111111111111", "positions_angstrom": [[1.98, 3.914, 7.88], [7.871, 2.614, 7.998], [5.545, 5.747, 6.502], [0.126, 10.416, 16.072], [4.013, 0.08, 5.921], [1.725, 2.278, 12.778], [4.152, 4.123, 10.795], [0.853, 5.92, 11.438], [9.98, 6.447, 5.12], [0.138, 5.484, 12.845], [4.756, 4.007, 8.269], [6.474, 3.108, 10.107], [0.583, 4.335, 8.609], [6.787, 0.533, 9.327], [3.506, 10.198, 11.798], [0.914, 9.46, 8.859], [7.845, 2.907, 6.383], [2.698, 1.003, 12.417], [1.937, 0.027, 9.404], [8.814, 4.104, 5.861], [8.344, 1.584, 5.547], [6.611, 7.559, 8.179], [1.002, 4.284, 5.466], [5.262, 9.753, 6.538], [1.362, 9.98, 6.345], [8.335, 0.04, 6.069], [10.143, 5.045, 5.96], [9.428, 9.867, 15.149], [5.351, 8.254, 5.914], [6.739, 7.16, 9.691], [6.075, 8.503, 10.378], [2.798, 0.661, 8.173], [8.163, 6.898, 12.468], [7.468, 1.996, 9.439], [2.558, 0.951, 16.535], [9.176, 7.733, 5.758], [5.084, 4.227, 6.7], [10.095, 8.07, 7.055], [2.203, 3.553, 6.292], [0.196, 9.522, 7.41], [6.27, 3.27, 6.132], [4.989, 9.603, 8.125], [4.02, 1.34, 17.238], [9.394, 0.018, 7.325], [8.763, 1.798, 10.42], [5.373, 4.25, 9.755], [2.123, 1.965, 5.987], [3.514, 4.804, 12.116], [7.906, 9.415, 15.579], [6.005, 5.744, 9.998], [6.756, 10.362, 6.409], [8.835, 9.25, 5.14], [2.638, 9.663, 10.548], [0.124, 5.378, 15.807], [10.26, 2.956, 8.782], [2.582, 0.539, 6.574], [6.294, 7.138, 6.631], [4.852, 0.137, 10.929], [7.734, 7.048, 5.95], [4.633, 5.543, 13.027], [0.338, 2.597, 11.823], [9.025, 7.668, 11.252], [8.324, 7.041, 9.929], [2.458, 6.012, 11.737], [1.042, 1.173, 10.038], [10.331, 5.324, 7.563], [5.136, 0.352, 16.73], [0.725, 4.971, 10.103], [10.325, 2.173, 10.268], [4.453, 2.938, 17.362], [3.7, 4.014, 5.883], [5.635, 9.933, 9.639], [5.402, 2.742, 20.257], [1.888, 7.426, 22.352], [5.386, 0.743, 23.88], [0.138, 1.056, 22.054], [5.385, 3.55, 23.818], [0.481, 5.096, 19.256], [8.889, 2.176, 22.347], [3.599, 10.082, 20.126], [6.871, 4.569, 15.913], [1.886, 0.743, 23.875], [3.644, 3.202, 19.556], [0.369, 9.044, 18.55], [5.39, 8.803, 23.826], [5.389, 7.427, 22.357], [1.817, 6.836, 14.702], [1.8, 0.063, 20.588], [3.639, 10.092, 23.452], [3.548, 8.912, 18.493], [0.14, 10.094, 23.45], [9.585, 2.809, 15.806], [3.638, 1.058, 22.06], [8.888, 5.991, 23.877], [5.383, 5.99, 23.88], [7.142, 8.835, 21.875], [5.269, 4.855, 17.059], [0.138, 6.31, 22.058], [2.063, 5.493, 16.322], [1.935, 7.29, 20.209], [1.886, 5.99, 23.873], [3.638, 6.31, 22.057], [1.884, 3.55, 23.813], [7.137, 6.311, 22.065], [8.224, 3.479, 13.466], [3.631, 3.58, 21.863], [0.135, 4.839, 23.442], [5.39, 10.488, 20.644], [0.138, 8.83, 21.872], [3.621, 5.018, 18.607], [0.06, 7.082, 19.176], [3.634, 4.84, 23.444], [5.387, 2.176, 22.351], [9.127, 2.378, 20.326], [2.665, 3.604, 12.818], [7.139, 10.093, 23.456], [6.585, 4.827, 18.748], [1.887, 2.175, 22.344], [7.127, 10.19, 19.851], [1.891, 8.801, 23.821], [8.887, 3.552, 23.816], [0.133, 3.581, 21.859], [3.881, 7.403, 14.105], [8.816, 4.815, 16.625], [0.108, 0.187, 19.682], [0.307, 1.73, 18.277], [7.136, 3.584, 21.865], [7.138, 1.061, 22.066], [8.89, 8.802, 23.829], [3.963, 5.526, 15.672], [3.756, 9.006, 12.852], [7.136, 4.841, 23.449], [7.358, 3.075, 19.568], [3.61, 6.984, 19.145], [3.596, 1.234, 18.844], [8.893, 0.744, 23.877], [7.127, 6.831, 19.084], [1.79, 2.77, 20.172], [5.333, 7.225, 20.198], [8.953, 3.756, 18.349], [5.459, 6.835, 17.596], [3.647, 8.834, 21.87], [8.829, 7.232, 20.218], [8.889, 7.429, 22.358], [3.75, 8.508, 15.704], [0.07, 3.418, 19.61], [7.559, 8.856, 13.357], [8.947, 10.201, 20.463], [6.989, 5.386, 13.711], [8.707, 9.19, 11.574], [5.871, 8.849, 16.5], [8.858, 6.469, 17.823], [5.925, 7.603, 14.332], [0.12, 7.332, 11.137], [9.444, 2.359, 14.026], [9.924, 8.486, 14.345], [8.603, 6.164, 14.913], [7.014, 8.755, 18.474], [1.69, 3.512, 16.768], [10.306, 6.569, 14.326], [1.965, 9.154, 16.784], [1.844, 6.965, 17.621], [9.004, 0.52, 14.005], [0.947, 2.12, 14.192], [7.176, 1.33, 18.763], [0.848, 1.99, 16.492]]}, "structure_after_r2SCAN": {"cell_angstrom": [10.5, 10.5, 29.0], "elements": "O O O O O Si O Si O O O O Si O Si O Si O Si O O O O Si O Si Si Si O Si O O O Si O Si Si O Si Si O O Si O O Si O Si O O O O O O O Si Si O O O O Si O O O O O O Si O O Si O Hf O O O O Hf Hf O O Hf O O Hf O O Hf O Hf O O O O O Hf O Hf O O O O O O O Hf O O O Hf Hf Hf O O Hf O Hf Hf O O O Hf Hf Hf O O O O O O Hf Hf Hf O O Hf O O O O O O Hf O Ti Dy O Dy O Dy O O O Ti O O O O Ti Dy O O O O Ti", "tags": "0001011101010110011000000001011011100000001011011100110001011111101111011222212112112211212122221211222212212112211212122211112221121112111112121111111111111111111111", "positions_angstrom": [[1.98, 3.914, 7.88], [7.871, 2.614, 7.998], [5.545, 5.747, 6.502], [0.376, 10.673, 15.88], [4.013, 0.08, 5.921], [1.868, 2.484, 12.69], [4.222, 4.187, 10.765], [0.981, 6.066, 11.296], [9.98, 6.447, 5.12], [0.319, 5.697, 12.736], [4.756, 4.007, 8.269], [6.476, 3.068, 10.094], [0.583, 4.335, 8.609], [6.888, 0.499, 9.275], [3.592, 10.371, 11.725], [0.914, 9.46, 8.859], [7.845, 2.907, 6.383], [2.846, 1.239, 12.28], [1.926, 0.041, 9.405], [8.814, 4.104, 5.861], [8.344, 1.584, 5.547], [6.611, 7.559, 8.179], [1.002, 4.284, 5.466], [5.262, 9.753, 6.538], [1.362, 9.98, 6.345], [8.335, 0.04, 6.069], [10.143, 5.045, 5.96], [9.67, 10.143, 14.963], [5.351, 8.254, 5.914], [6.81, 7.175, 9.681], [6.136, 8.52, 10.369], [2.798, 0.661, 8.173], [8.388, 7.108, 12.339], [7.501, 1.985, 9.44], [2.817, 1.237, 16.336], [9.176, 7.733, 5.758], [5.084, 4.227, 6.7], [10.095, 8.07, 7.055], [2.203, 3.553, 6.292], [0.196, 9.522, 7.41], [6.27, 3.27, 6.132], [4.989, 9.603, 8.125], [4.291, 1.644, 16.998], [9.394, 0.018, 7.325], [8.78, 1.849, 10.454], [5.436, 4.255, 9.731], [2.123, 1.965, 5.987], [3.624, 5.004, 12.018], [8.163, 9.669, 15.402], [6.147, 5.719, 9.977], [6.756, 10.362, 6.409], [8.835, 9.25, 5.14], [2.671, 9.743, 10.56], [0.358, 5.665, 15.64], [10.26, 2.956, 8.782], [2.582, 0.539, 6.574], [6.294, 7.138, 6.631], [4.915, 0.23, 10.812], [7.734, 7.048, 5.95], [4.766, 5.758, 12.875], [0.429, 2.723, 11.778], [9.181, 7.827, 11.064], [8.41, 7.113, 9.83], [2.592, 6.177, 11.513], [1.014, 1.163, 10.05], [10.331, 5.324, 7.563], [5.405, 0.673, 16.45], [0.768, 5.006, 10.068], [10.341, 2.202, 10.277], [4.705, 3.245, 17.104], [3.7, 4.014, 5.883], [5.698, 9.941, 9.6], [5.711, 3.075, 20.02], [2.204, 7.744, 22.12], [5.702, 1.061, 23.647], [0.454, 1.375, 21.821], [5.701, 3.868, 23.585], [0.821, 5.411, 19.045], [9.205, 2.494, 22.115], [3.925, 10.392, 19.904], [7.115, 4.848, 15.694], [2.202, 1.062, 23.642], [3.945, 3.495, 19.328], [0.695, 9.352, 18.377], [5.705, 9.121, 23.593], [5.705, 7.745, 22.124], [2.046, 7.102, 14.525], [2.135, 0.365, 20.386], [3.955, 10.41, 23.219], [3.875, 9.218, 18.278], [0.456, 10.412, 23.217], [9.805, 3.108, 15.638], [3.953, 1.376, 21.827], [9.204, 6.309, 23.645], [5.699, 6.308, 23.647], [7.458, 9.153, 21.642], [5.54, 5.154, 16.86], [0.454, 6.628, 21.825], [2.294, 5.771, 16.154], [2.259, 7.603, 19.993], [2.202, 6.308, 23.64], [3.953, 6.628, 21.825], [2.2, 3.868, 23.58], [7.453, 6.629, 21.832], [8.431, 3.76, 13.296], [3.947, 3.898, 21.63], [0.451, 5.157, 23.209], [5.708, 10.817, 20.438], [0.453, 9.148, 21.639], [3.924, 5.314, 18.409], [0.384, 7.392, 18.992], [3.95, 5.158, 23.211], [5.702, 2.494, 22.118], [9.442, 2.665, 20.097], [2.736, 3.854, 12.764], [7.455, 10.411, 23.223], [6.919, 5.118, 18.486], [2.202, 2.493, 22.111], [7.439, 10.491, 19.646], [2.207, 9.119, 23.588], [9.202, 3.87, 23.584], [0.449, 3.899, 21.626], [4.115, 7.619, 14.004], [9.059, 5.105, 16.437], [0.425, 0.498, 19.521], [0.592, 1.99, 18.07], [7.452, 3.902, 21.632], [7.454, 1.379, 21.833], [9.205, 9.12, 23.597], [4.201, 5.828, 15.497], [3.88, 9.242, 12.814], [7.452, 5.159, 23.216], [7.666, 3.374, 19.355], [3.929, 7.284, 18.934], [3.929, 1.53, 18.616], [9.208, 1.062, 23.644], [7.445, 7.131, 18.867], [2.095, 3.05, 19.941], [5.647, 7.512, 19.976], [9.291, 4.079, 18.173], [5.745, 7.125, 17.39], [3.962, 9.152, 21.637], [9.13, 7.534, 19.997], [9.205, 7.748, 22.125], [4.023, 8.742, 15.578], [0.38, 3.731, 19.397], [7.818, 9.075, 13.207], [9.254, 10.495, 20.254], [7.192, 5.641, 13.564], [8.875, 9.358, 11.337], [6.123, 9.149, 16.328], [9.16, 6.766, 17.618], [6.176, 7.836, 14.143], [0.262, 7.46, 10.915], [9.633, 2.632, 13.872], [10.149, 8.773, 14.118], [8.825, 6.475, 14.764], [7.29, 9.058, 18.27], [1.934, 3.795, 16.578], [10.527, 6.852, 14.166], [2.238, 9.453, 16.618], [2.127, 7.263, 17.428], [9.222, 0.792, 13.831], [1.144, 2.318, 14.12], [7.484, 1.636, 18.554], [1.091, 2.262, 16.295]]}, "notes_on_the_results": {"known_limit": "Where our DFT code holds a lanthanide's 4f shell in the core, it uses pslibrary's PAW files with an added f projector. That projector was set by agreement with VASP, so a repeat in VASP isn't wholly independent. "}, "run_times": ["melt and quench of 2 cells with the learned potential PET-MAD, 64 runs (166 atoms): 2,446 to 5,198 s each on 4 vCPUs (AMD EPYC, Intel Xeon).", "r²SCAN relaxation in our DFT code, 127 runs (166 atoms): 114 to 1,018 s each on 16 vCPUs (AMD EPYC, Intel Xeon).", "HSE06 single point in our DFT code, 4 runs (166 atoms): 541 to 1,932 s each on 16 vCPUs (AMD EPYC, Intel Xeon)."]}